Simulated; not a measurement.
{"formula": "RbPdAlF6", "space_group": "Pnma", "property": "band gap", "method": {"name": "HSE06, without phonons or spin–orbit coupling", "program": "dft", "known_error": "In our one test on a magnet of a 4d or 5d metal HSE06's gap was about 2 eV wider than the measured one, and in 44 magnetic insulators of 3d metals it missed by 0.7 eV on average."}, "notes": ["HSE06's band edges were sought on its k-mesh, at points where the ground state's bands lie at or near their edges, and where its own levels pointed to a narrower gap. So a place that symmetry doesn't fix is usually taken from those bands, and is only rough.", "Excitations within a partly filled d shell can absorb light far below this gap.", "Coordinates of k are in the reciprocal axes of the conventional cell.", "The remaining notes are on the crystal's structure and ground state.", "r²SCAN can choose the wrong magnetic order, or give one to a crystal that really has none."], "values": {"band_gap_eV": 3.69, "gap_type": "direct", "valence_top_at": "near k = (0, 0.33, 0)", "conduction_bottom_at": "near k = (0, 0.33, 0)", "least_direct_gap_eV": 3.69}, "structure": {"cell": {"a": 7.265, "b": 7.116, "c": 10.059}, "sites": [["Rb", "4c", 0.03, 0.25, 0.369], ["Pd", "4c", 0.2121, 0.25, 0.7354], ["Al", "4a", 0, 0, 0], ["F", "4c", 0.0365, 0.25, 0.0126], ["F", "4c", 0.4509, 0.25, 0.8595], ["F", "8d", 0.1252, 0.5047, 0.8459], ["F", "8d", 0.2126, 0.5346, 0.0893]], "relaxed_in": "r²SCAN", "starting_structure": "a calculated one from the Materials Project"}, "ground_state": {"method": "r²SCAN", "program": "dft", "energy_above_hull_meV_per_atom": 0, "band_gap_eV": 1.87, "magnetic_order": "antiferromagnetic"}, "notes_on_the_results": {"notes": ["The valence bands are as high at Γ, to within 0.01 eV.", "The conduction bands are as low at the zone-boundary point k = (0.5, 0.5, 0.5), to within 0.01 eV."]}, "run_times": {"this_property": ["HSE06 single point with band energies (36 atoms, 18 k-points, bands at 8 k-points, spin-polarised): 2.7 min on 16 vCPUs (AMD EPYC)."]}}